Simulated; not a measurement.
{"formula": "Y4Ru3In", "space_group": "P4/mmm", "property": "relaxed structure and formation energy", "method": {"name": "r²SCAN", "program": "dft", "known_error": "On alloys and other crystals with few anions or none in our tests, it missed measured formation enthalpies by 0.05 eV per atom and volumes by 1.5% on average. Its competing phases and elements may have used any of our builds. Put on one zero, their energies agreed within 0.13 meV per atom in nine of ten, but about one magnetic run in fifty ended in another state."}, "notes": ["A learned potential took the relaxation's first steps, and DFT finished it. No distortion of lower symmetry was looked for, except any that an order of spins or orbitals brings, so the crystal may be unstable against one.", "The hull is built from a list of measured and predicted phases of these elements, in the same method. Most of those were relaxed by a learned potential and then loosely by DFT, which in a few left the potential's cell as it was.", "In our tests the cohesive energies of 22 transition metals missed by 0.4 eV per atom on average, and a compound carries its elements' errors in proportion.", "The states at the Fermi level are averaged over about 0.1 eV.", "A label such as Ru1 counts that element's sites, in the structure's order.", "The formation energy is relative to hcp Y (ferromagnetic in r²SCAN, unlike the real metal; the moments lower that metal by about 40 meV per Y atom), hcp Ru and tetragonal In.", "Our list of phases has no other structure of this formula, so none was compared."], "values": {"formation_energy_eV_per_atom": -0.368, "energy_above_hull_meV_per_atom": 55, "cohesive_energy_eV_per_atom": 5.09, "band_gap_eV": 0.0, "states_at_fermi_level_per_eV_per_atom": 0.54, "unenhanced_sommerfeld_coefficient_mJ_per_K2_per_mol_of_atoms": 1.28, "density_g_per_cm3": 7.58, "volume_Å3_per_atom": 21.19, "magnetic_order": "none", "dimensions_of_bonding": 3, "is_polar": false, "nearest_neighbours_Å": {"Y–Ru": 2.95, "Y–In": 3.09}, "neighbours": {"Y": "6 Ru (4 at 2.95 and 2 at 3.09 Å), 2 In at 3.09 Å and 5 Y (1 at 3.32 and 4 at 3.45 Å)", "Ru1": "8 Y at 2.95 Å and 6 Ru (4 at 3.45 and 2 at 3.56 Å)", "Ru2": "8 Y at 3.09 Å, 4 In at 3.45 Å and 2 Ru at 3.56 Å", "Ru3": "8 Y at 2.95 Å, 4 Ru at 3.45 Å and 2 In at 3.56 Å", "In": "8 Y at 3.09 Å and 6 Ru (4 at 3.45 and 2 at 3.56 Å)"}, "lowest_mixture_of_other_formulas": [{"formula": "Y2RuIn", "space_group": "P4/mmm", "share_of_atoms": 0.5, "formation_energy_eV_per_atom": -0.523, "structure_is_by_analogy": true}, {"formula": "Y3Ru2", "space_group": "I4/mmm", "share_of_atoms": 0.312, "formation_energy_eV_per_atom": -0.331, "structure_is_by_analogy": true}, {"formula": "YRu2", "space_group": "P6_3/mmc", "share_of_atoms": 0.188, "formation_energy_eV_per_atom": -0.314, "structure_is_from": "the Materials Project"}], "energy_above_that_mixture_meV_per_atom": 55}, "structure": {"cell": {"a": 4.88, "c": 7.117}, "sites": [["Y", "4i", 0, 0.5, 0.2329], ["Ru", "1a", 0, 0, 0], ["Ru", "1b", 0, 0, 0.5], ["Ru", "1c", 0.5, 0.5, 0], ["In", "1d", 0.5, 0.5, 0.5]], "relaxed_in": "r²SCAN", "before_relaxation": {"source": "a calculated one from the Alexandria database", "space_group": "P4/mmm", "cell": {"a": 4.897, "c": 7.154}, "sites": [["Y", "4i", 0, 0.5, 0.2331], ["Ru", "1a", 0, 0, 0], ["Ru", "1b", 0, 0, 0.5], ["Ru", "1c", 0.5, 0.5, 0], ["In", "1d", 0.5, 0.5, 0.5]]}}, "notes_on_the_results": {"notes": ["No lower state came from starting with parallel or opposed spins."]}, "run_times": {"relaxation_and_ground_state": ["The learned potential PET-MAD, first guess at the structure, which DFT may not use (8 atoms): 12 s on 4 vCPUs (AMD EPYC).", "r²SCAN single point, 12 runs: from 6 s (8 atoms, 192 k-points, light settings) to 30 s (16 atoms, 96 k-points, spin-polarised, light settings) on 4 vCPUs (AMD EPYC), summing to 3.1 min.", "r²SCAN single point (16 atoms, 96 k-points, spin-polarised, light settings): 14 s on 16 vCPUs (AMD EPYC).", "r²SCAN relaxation (8 atoms, 216 k-points, 5 steps): 16 s on 4 vCPUs (AMD EPYC).", "r²SCAN single point with band energies (8 atoms, 256 k-points, bands at 144 k-points): 18 s on 4 vCPUs (AMD EPYC).", "Together these used 19 vCPU-minutes."]}}